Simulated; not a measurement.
{"property": "core-level binding energies and their shifts (XPS)", "surface": "β-Si₃N₄(0001) with 6.0 NH₂ and 6.0 NH per nm²", "species": "HfBr4 (hafnium tetrabromide), adsorbed whole. Its Hf is bonded to 1 N of the surface. It accepts 3 hydrogen bonds.", "structure_from": "r²SCAN+rVV10 in our DFT code relaxed it, after a search with a learned potential. It's a structure in which the adsorbate stays whole, but not the lowest. In that functional it lies at -1.29 eV from the clean slab and the free adsorbate.", "series": ["Core levels after adsorption of compounds of Hf on β-Si₃N₄(0001) with 6.0 NH₂ and 6.0 NH per nm², changing the ligands", "Core levels after adsorption of the compounds MBr4 on β-Si₃N₄(0001) with 6.0 NH₂ and 6.0 NH per nm², changing the central atom M", "Core levels after adsorption of HfBr4 on the metals, nitrides and oxides that meet in selective deposition, changing the surface"], "slab": "The slab was cut from the bulk crystal, with five atomic planes. Its lowest layers are held at the bulk's places, and their cut bonds are capped with H. Its top was annealed with the learned potential PET-MAD-S 1.6, and r²SCAN+rVV10 then chose among several forms. Here its cell has 45 Si, 69 N, 45 H, Hf and 4 Br in all, on 1.50 nm², which makes 0.67 of the added species per nm². The crystal's own narrow channels run straight through the slab, to its held back.", "definition": "A binding energy is the energy that takes one electron out of that atom's core shell, with the other electrons relaxed and the nuclei held, as in the main line of an X-ray photoelectron spectrum (XPS). It counts from the clean face's vacuum level, with the substrate's own lines held where they are on the clean face, as spectra are aligned in practice. A measured spectrum counts from the sample's Fermi level, and so lies several eV lower, so it's the distances between the lines here, the substrate's included, that compare with one. A shift is this line less the other, so that a positive one is a higher binding energy. Its initial-state part is the change in the depth of the shell's Kohn–Sham level without a hole, and its final-state part is the rest, which is negative where the hole is better screened. Satellites, multiplets and vibrations are left out.", "method": "Plane-wave PAW DFT in VASP 6.6.1, in r²SCAN, HSE06 and PBEsol, all on that one structure, with a cutoff of 450 eV, real-space projectors, Gaussian smearing of 0.05 eV, the Γ point, and the Coulomb kernel cut off across the vacuum. The PAW files are Si_GW, N_GW, H, Hf_sv_GW and Br_GW. Each energy is the difference of two self-consistent total energies, with and without the hole (ΔSCF). The hole is spherical and has no spin, and the rest of the core is frozen. The runs have no spin. The electron leaves the slab. Our own classical correction turns the thin slab, with a hole in every cell, into a thick solid with one hole. It treats the hole as a charge in a layered dielectric (after Komsa and Pasquarello, Phys. Rev. Lett. 110, 095505, 2013), whose permittivity is the slab's own answer to a field in r²SCAN. With a hole the bands' fillings are held, with few or no empty bands, so VASP's warnings of too few bands and of their order are expected. The energy is minimised until a step gains under 3 meV, or for at most 16 steps (twice, if those still gain over 30), in PBEsol from the ground state's orbitals, and then in each other functional from the last one's. That aims at the state which grows out of the ground state, though where the hole pulls an empty level down, electrons can drift into it. Charges are Bader's, from critic2, and count the hole's own. They're only a rough guide to a shift, since a hole makes its atom's basin swell, and the border between two atoms of one element moves easily. So a species' gain of Bader electrons overstates what the hole draws from the slab, most of all where its atom is bonded to the surface. A bond here is a distance within about 0.4 Å of the sum of two covalent radii.", "scale": "The calculation gives only differences, so each functional is made to match one measured line of each element, which no shift depends on: Hf 4f7/2 at 14.2 eV from the Fermi level in hafnium (as given by the X-Ray Data Booklet), with HSE06 made to match r²SCAN on HfCl4 gas instead; Br 3d5/2 at 77.36 eV in HBr gas (as given by Beach, 1985); N 1s at 405.52 eV in NH3 gas (as given by Jana and Herbert, 2023); Si 2p3/2 at 107.1 eV in SiH4 gas (our estimate from the 107.3 eV that Ozaki et al., 2016 give for Si 2p, which we take for the doublet's centre). ", "known_errors": "Our lab check was on OH, water and small molecules on oxides, half of them on TiO₂. r²SCAN missed 14 measured shifts between two lines of one element in one sample by 0.30 eV on average, or 11% of their mean size (HSE06 by 0.31 eV and PBEsol by 0.29 eV), and by 1.1 at most, and had the right sign in 14 of the 14 of 0.2 eV or more. It missed 4 distances between lines of unlike elements by 0.34 eV on average, or 0.16% (HSE06 by 0.26 eV and PBEsol by 0.53 eV), and by 0.5 at most. That met our own marks. It had no case like this one, with such a species on this sort of substrate, so these values' errors may be larger. A transition metal's own line in a compound is less sure: r²SCAN missed 6 measured shifts of Ti, Cr, Fe and Co between gases by 0.45 eV on average, or 18% (HSE06 by 0.30 eV). The scale of Hf is set in a metallic crystal, and carries over to other materials less well. On such scales r²SCAN's binding energies of gases were off from measurements by -0.1 to +0.1 eV for Sn, -1.2 to -0.3 eV for Ti, -1.1 to -0.3 eV for Cr, +0.3 to +0.4 eV for Fe and +0.2 to +0.9 eV for Co (at most 0.3%), and no other element was tested. A distance between such a line and another element's has that error too, and shifts between like compounds should be surer. On the molecules by which we chose the PAW files, r²SCAN's shifts differed on average from those of all-electron PySCF, whose whole core relaxes, by 0.04 eV for Hf (2%; 3 molecules; 0.25 eV in the final-state part alone), 0.08 eV for Br (3%; 4 molecules; 0.01 eV in the final-state part alone), 0.04 eV for N (1%; 8 molecules; 0.02 eV in the final-state part alone) and 0.18 eV for Si (7%; 6 molecules; 0.11 eV in the final-state part alone). In tests on a few insulators and semiconductors, a line moved by 0.03 eV on average and 0.16 at most with the holes twice as far apart, at the same coverage (21 holes, in PBEsol); by 0.03 eV on average and 0.10 at most with a thicker slab (9 holes, in PBEsol); by 0.01 eV on average and 0.08 at most with a finer k-mesh (15 holes, in PBEsol); by 0.03 eV on average and 0.13 at most with a cutoff of 600 eV and exact projectors (9 holes, in r²SCAN). Between our thin slabs of one compound, the distance of the substrate's own lines from each other varies by up to about 0.4 eV (0.7 in SrTiO₃). No shift of a surface species from a free molecule was checked against measurements, and such a one also has the error of the face's vacuum level. The lines are for this coverage, and include the field of the species in the other cells. In three PBEsol tests outside metals, a quarter of the coverage moved a line by 0.14 to 0.37 eV, or 14 to 27% of the species' change to the vacuum level. A line also depends on its structure: bonds 0.02 Å shorter moved one molecule's Hf 4f by 0.22 eV.", "substrate": {"about": "Its own lines are of a hole on one atom near the clean slab's middle, which is only 4 Å under its outermost atoms, moved by their initial-state shifts to the mean of that element's atoms there.", "binding_energy_eV": {"Si 2p3/2": {"r²SCAN": 104.67, "HSE06": 104.68, "PBEsol": 104.55}, "N 1s": {"r²SCAN": 400.42, "HSE06": 400.44, "PBEsol": 400.55}}, "standard_deviation_of_those_atoms'_levels_in_r²SCAN_eV": {"Si": 0.05, "N": 0.1}, "electronic_permittivity_in_the_slab's_middle_in_r²SCAN": 4.0, "change_of_the_vacuum_level_from_the_clean_face's_in_r²SCAN_eV": 1.43}, "lines": [{"line": "Hf 4f7/2", "atom": "Hf1", "which_is": "Hf in HfBr4, bonded to 4 Br, and to N of the surface", "atoms_like_it_with_itself": 1, "bond_lengths_ang": {"Br": [2.5, 2.5, 2.54, 2.58], "surface N": [2.19]}, "height_over_the_clean_face's_outermost_heavy_atom_ang": 2.1, "doubt": "Its energy was slow to settle, probably as electrons drifted into a level that the hole pulls down. So every functional's value may include some or all of that transfer, and a measured line may be split, or lie higher. ", "binding_energy_eV": {"r²SCAN": 21.32, "HSE06": 21.37, "PBEsol": 20.91}, "shifts": [{"from": "free HfBr4's Hf bonded to 4 Br", "eV": {"r²SCAN": -2.56, "HSE06": -2.5, "PBEsol": -2.59}, "initial-state_part_in_r²SCAN_eV": -1.51, "final-state_part_in_r²SCAN_eV": -1.05}], "in_r²SCAN": {"bader_charge_without_and_with_the_hole_e": [2.27, 2.16], "species'_gain_of_bader_electrons_with_the_hole": 0.28, "correction_for_the_hole's_images_already_included_eV": 2.4}}, {"line": "Br 3d5/2", "atom": "Br2", "which_is": "Br in HfBr4, bonded to Hf", "atoms_like_it_with_itself": 4, "bond_lengths_ang": {"Hf": [2.54]}, "hydrogen_bonds": ["accepted from N, 2.60 Å from the H", "accepted from N, 2.66 Å from the H"], "height_over_the_clean_face's_outermost_heavy_atom_ang": 2.2, "binding_energy_eV": {"r²SCAN": 73.08, "HSE06": 73.09, "PBEsol": 73.13}, "shifts": [{"from": "free HfBr4's Br bonded to Hf", "eV": {"r²SCAN": -3.1, "HSE06": -3.11, "PBEsol": -3.06}, "initial-state_part_in_r²SCAN_eV": -2.09, "final-state_part_in_r²SCAN_eV": -1.01}], "in_r²SCAN": {"bader_charge_without_and_with_the_hole_e": [-0.6, 0.08], "species'_gain_of_bader_electrons_with_the_hole": 0.12, "range_of_the_like_atoms'_initial-state_shifts_from_this_one_eV": [-0.13, 0.22], "correction_for_the_hole's_images_already_included_eV": 2.43}}, {"line": "N 1s", "atom": "N3", "which_is": "surface N bonded to 2 H and Si, and to Hf of the species", "atoms_like_it_with_itself": 1, "bond_lengths_ang": {"H": [1.04, 1.05], "Si": [1.81], "species Hf": [2.19]}, "hydrogen_bonds": ["donated to N, 2.18 Å from the H", "donated to N, 1.81 Å from the H"], "height_over_the_clean_face's_outermost_heavy_atom_ang": 0.0, "binding_energy_eV": {"r²SCAN": 402.8, "HSE06": 402.88, "PBEsol": 402.74}, "shifts": [{"from": "the substrate's own line", "eV": {"r²SCAN": 2.38, "HSE06": 2.44, "PBEsol": 2.19}, "initial-state_part_in_r²SCAN_eV": 2.02, "final-state_part_in_r²SCAN_eV": 0.36}], "in_r²SCAN": {"bader_charge_without_and_with_the_hole_e": [-1.69, -1.48], "correction_for_the_hole's_images_already_included_eV": 2.19}}], "agreement_of_the_functionals": {"shifts_whose_sign_they_agree_on": 3, "shifts_whose_sign_they_disagree_on": 0, "their_mean_span": "0.13 eV, or 5% of the shifts' mean size"}, "clean_face's_top_atoms'_binding_energies_in_r²SCAN_eV": ["N bonded to 2 H and Si, 0.0 Å deep: 402.16", "N bonded to H and 2 Si, 1.5 Å deep: 400.95", "N bonded to 3 Si, 1.2 Å deep: 400.59", "N bonded to 3 Si, 2.9 Å deep: 400.64"], "structure": {"about": "In Å, with z along the outward normal. The atoms with lines are numbered, and the rest of the species and the slab's nearest atoms follow.", "cell_ang": [[13.158, 0.0, 0.0], [-6.579, 11.395, 0.0], [0.0, 0.0, 22.0]], "atoms": ["Hf1 0.00 0.00 0.00", "Br2 -2.23 1.21 0.05", "N3 0.03 -0.05 -2.19", "Br -1.01 -1.99 1.13", "Br 2.25 -1.26 -0.16", "Br 1.13 1.93 1.13", "H 1.05 -0.01 -2.37", "H -0.19 -1.04 -2.47", "Si -0.57 0.92 -3.59", "H -3.46 0.01 -1.90", "H -1.56 3.40 -1.31", "H 4.56 -0.59 -1.47", "N 0.10 -2.41 -3.62", "N 0.10 2.47 -3.40", "H 0.91 -2.57 -3.02", "H 1.82 3.27 -1.27", "N -0.14 0.04 -5.02", "N -2.25 1.05 -3.61", "H -2.61 1.71 -2.92", "N 2.45 1.11 -3.62", "H -1.45 -4.02 -1.28", "H 1.66 -4.17 -1.33", "H 3.05 0.82 -2.84", "Si 0.58 -1.54 -5.03", "H 3.85 -2.28 -2.86", "H 3.20 -3.93 -1.90", "N -4.41 -0.21 -2.15", "N -1.94 3.79 -2.16", "N 2.23 -4.04 -2.15", "H -4.94 -0.43 -1.32"]}, "run_times": ["the ground state of a slab in VASP, in PBEsol and then r²SCAN and then HSE06, with its answer to a field (164 atoms): 1,848 s on 16 vCPUs (AMD EPYC).", "a core hole of a slab in VASP, in PBEsol and then r²SCAN and then HSE06, 3 runs (164 atoms): 1,086 to 1,578 s each on 16 vCPUs (AMD EPYC, Intel Xeon)."]}